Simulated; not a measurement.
{"formula": "Mn2Ga2Sn", "space_group": "C2/m", "property": "orbital make-up of the electronic states", "method": {"name": "r²SCAN, with Löwdin's projections of the states", "program": "our DFT code", "known_error": "In our tests on 61 crystals, our DFT code and VASP agreed within 0.05 eV on a centre and 1 point on a share nine times in ten, but another choice of orbitals often changes a share by 10 to 60% of itself, and typically moves a centre by 0.1 eV, or by 0.3 for an early metal's d and 0.7 for a metal's p."}, "notes": ["Our DFT code projects the states on free atoms' orbitals, made orthogonal by Löwdin's method, and our own script averages over energy, so counts and shares are approximate.", "A shell's centre is the mean energy of the middle 80% of its filled states, over all its element's atoms, and its marks are the means around their 10% and 90% points. Its count includes its share of the bonds, so a formally empty shell has one too.", "Energies are from the Fermi level, and states are counted down to −12 eV, or −17 for Ga 4s, Ga 4p, Sn 5s and Sn 5p. A shell may have gaps between its marks, so its centre is a mean and needn't be a level. Weight in a distant band can pull a mark far out, and the centre too.", "Densities of states are of both spins, and are converged to about 5%, except beside narrow peaks and in dips. Those at the Fermi level are averaged over about 0.1 eV, so beside a steep edge they take in its tail.", "The rest of the states lies in shells that aren't named, such as most elements' outer s, or in no orbital, as between the atoms. Most metals' empty p shells aren't projected on, so their neighbours' counts and shares take in part of that weight.", "These states are calculated without spin–orbit coupling, which would split Sn 5p.", "The remaining notes are on the crystal's structure and ground state.", "r²SCAN puts grey tin, the reference for Sn, about 0.1 eV per atom too far below white tin, the metal (against the real difference in Mehl et al., arXiv:2010.07168). So a metal's formation energy can be about 0.1 eV too high for each Sn atom, as our fit to measured intermetallics also finds, with a wide scatter. That changes its energy above the hull only where elemental Sn is a competing phase.", "A non-collinear magnetic order, of which none was calculated, may be lower.", "r²SCAN can give a metal moments that are too large, or that the real one lacks, and can choose the wrong order.", "r²SCAN's large moments on Mn made several metals' volumes over 5% too large in our tests."], "caution": "The crystal's structure or ground state is in some doubt; see the notes after the results.", "structure": {"cell": {"a": 8.183, "b": 4.295, "c": 5.103, "beta": 94.6}, "sites": [["Mn", "4i", 0.3304, 0, 0.1343], ["Ga", "4i", 0.3359, 0, 0.6298], ["Sn", "2a", 0, 0, 0]], "relaxed_in": "r²SCAN", "starting_structure": "a guess, made by putting other elements into a known structure and scaling its cell"}, "values": {"filled_shells": {"Mn 3d": {"electrons_per_atom": 5.7, "centre_eV": -2.84, "lower_mark_eV": -4.5, "upper_mark_eV": -0.9}, "Ga 4s": {"electrons_per_atom": 1.3, "centre_eV": -6.4, "lower_mark_eV": -9.3, "upper_mark_eV": -2.1}, "Ga 4p": {"electrons_per_atom": 2.2, "centre_eV": -3.47, "lower_mark_eV": -8.3, "upper_mark_eV": -0.8}, "Sn 5s": {"electrons_per_atom": 1.4, "centre_eV": -8.13, "lower_mark_eV": -10.3, "upper_mark_eV": -3.5}, "Sn 5p": {"electrons_per_atom": 2.8, "centre_eV": -3.68, "lower_mark_eV": -7.4, "upper_mark_eV": -1.0}}, "states_at_the_fermi_level_per_eV_per_atom": 0.34, "mean_states_per_eV_per_atom_in_ranges_from_the_fermi_level": {"−1.5 to 0 eV": 0.51, "−0.3 to 0 eV": 0.36, "0 to 0.3 eV": 0.39, "0 to 1.5 eV": 0.6}, "shares_at_the_fermi_level_percent": {"Mn 3d": 53, "Ga 4p": 21, "Sn 5p": 11, "Ga 4s": 6, "Sn 5s": 2, "the rest": 6}, "states_at_the_fermi_level_per_eV_per_atom_of_its_element": {"Mn 3d": 0.45, "Ga 4s": 0.05, "Ga 4p": 0.18, "Sn 5s": 0.033, "Sn 5p": 0.19}}, "ground_state": {"method": "r²SCAN", "program": "our DFT code", "energy_above_hull_meV_per_atom": 168, "magnetic_order": "antiferromagnetic"}, "notes_on_the_results": {"notes": ["Within 1.5 eV of the Fermi level the density of states, per eV and atom and averaged over about 0.1 eV, is highest (0.85) at the upper end of that range. Within 1.5 eV of the Fermi level it is lowest (0.34) at −0.05 eV.", "The remaining notes are on the crystal's structure and ground state.", "The crystal's relaxation began in space group P-3m1 with 5 atoms in the primitive cell, and didn't keep that symmetry.", "Against the structure on which the magnetic orders were first compared, the lowest one's relaxation strains the crystal by up to 8.1% and shifts atoms by up to 0.04 Å."]}, "run_times": {"this_property": ["Our DFT code, r²SCAN single point with density of states (10 atoms, 9×9×9 k-mesh, 17×17×17 k-mesh for the density of states, spin-polarised): 1.9 min on 16 vCPUs (AMD EPYC)."]}}